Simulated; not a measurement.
{"material": "amorphous Zr₆₁Sr₃₉ oxynitride with 48% N", "family": "amorphous high-κ oxides", "design": {"base": "Zr", "second": "Sr", "second_percent": 39, "third": null, "third_percent": 0, "fourth": null, "fourth_percent": 0, "nitrogen": 48}, "nominal_atomic_percent": {"N": 27.12, "O": 29.38, "Sr": 16.97, "Zr": 26.54}, "method": "One cell of this glass, which learned potentials quenched from the melt and DFT then relaxed. One cell's values scatter about the glass's. Springs kept the hot anions from pairing. So fast a quench leaves more disorder than a real glass has, and the composition may really crystallise or unmix. VASP then calculated the cells in r²SCAN+rVV10 at one k-point, without spin. A cell counts as relaxed if no force is over 0.15 eV/Å. A learned potential proposes how the ions follow a strain or a field, and directions in which it slides are pinned. That can leave one cell's modulus a fifth too high. The moduli are Voigt's averages, an upper bound. Neighbours are counted within 1.32 times the cation's usual distance to its three nearest anions, and their means are over the cations. The mean bond length averages each kind of bond's median. The formation energy is from the elements' crystals and molecules, whose runs had their own cutoff and k-meshes, with no correction. The electrons' responses are plain r²SCAN's. The spectrum is of independent electrons on a finer mesh, with the empty bands raised by HSE06's shift. Tauc's line is fitted where α is 30,000 to 200,000 per cm, and no gap is given where it ends well below the cells' lowest transitions. The index is at 633 nm, from ε∞ in a finite field, with that spectrum's dispersion.", "check_against_measurements": {"summary": "Against measurements on dense films and bulk glasses of oxides and oxynitrides, this method's mean error, and its root-mean-square error in a change, were: density 1% low and 5% (45 cases); Young's modulus 18% low and 21% (29 cases); index 1% high and 3% (34 cases); dielectric constant κ 3% low and 37% (76 cases); Tauc gap 13% low and 23% (31 cases, and 1 with no value). Over amorphous materials of all sorts, they were 1% high and 2% for 50 bond lengths, and 1% high and 13% for 53 coordination numbers. No formation energy or thermal conductivity was compared.", "properties": {"density": {"bar": "met", "least_change_taken_as_resolved": "12%"}, "Young's modulus": {"bar": "missed, with an error in a change of 21% (23% among films), against a bar of 11% and 64% for predicting no change", "least_change_taken_as_resolved": "26%"}, "refractive index": {"bar": "missed, with an error in a change of 4.1% among films, against a bar of 3.5% and 19% for predicting no change", "least_change_taken_as_resolved": "7%"}, "dielectric constant κ": {"bar": "missed, with an error in a change of 37% (45% among films), against a bar of 15% and 90% for predicting no change", "least_change_taken_as_resolved": "57%"}, "Tauc gap": {"bar": "missed, with an error in a change of 23%, against a bar of 9% and 39% for predicting no change", "least_change_taken_as_resolved": "26%"}, "mean bond length": {"bar": "missed, with an error in a change of 2.7% among films, against a bar of 2% and 22% for predicting no change", "least_change_taken_as_resolved": "4%"}, "mean coordination number": {"bar": "missed, with an error in a change of 13% (15% among films), against a bar of 10% and 69% for predicting no change", "least_change_taken_as_resolved": "17%"}}}, "known_limit": "In the comparison with measurements, five of nine films with much La or Zr had a calculated κ of 1.6 to 1.8 times the measured one, though two of LaLuO₃ had a third too little. So a rise in κ that comes from adding either may not be real.", "atoms_in_the_cell": {"N": 28, "O": 29, "Sr": 17, "Zr": 27}, "density_g_per_cm3": 4.993, "youngs_modulus_gpa": 72.424, "mean_coordination": 5.591, "mean_bond_length_angstrom": 2.35, "formation_energy_ev_per_atom": -2.475, "static_dielectric_constant": 19.483, "refractive_index": 2.326, "tauc_gap_ev": 2.653, "bulk_modulus_gpa": 80.065, "shear_modulus_gpa": 26.839, "electronic_dielectric_constant": 5.028, "hse06_gap_between_levels_at_gamma_ev": 2.639, "failures": [], "structure_from_the_learned_potential": {"cubic_cell_side_angstrom": 11.711, "positions_angstrom": {"N": [[9.227, 6.747, 6.535], [4.269, 6.62, 7.172], [1.134, 8.126, 10.447], [7.032, 6.948, 8.913], [3.085, 8.195, 4.282], [2.711, 1.465, 0.012], [1.271, 0.368, 2.743], [3.625, 2.187, 3.225], [7.104, 6.407, 4.206], [3.084, 10.332, 0.509], [3.646, 9.68, 9.189], [10.523, 2.498, 6.783], [4.537, 0.852, 9.536], [6.799, 0.356, 8.203], [7.517, 3.218, 7.634], [8.873, 0.421, 6.034], [4.492, 5.621, 2.817], [4.414, 11.132, 3.232], [9.404, 9.469, 8.045], [7.943, 9.67, 5.157], [8.827, 1.39, 1.563], [3.277, 4.016, 11.679], [6.754, 1.254, 3.873], [5.939, 9.408, 7.332], [10.957, 2.159, 3.678], [2.003, 4.997, 5.192], [10.58, 7.993, 3.618], [1.458, 3.843, 2.098]], "O": [[9.639, 7.997, 10.684], [7.714, 3.775, 2.708], [4.699, 2.685, 6.333], [0.368, 11.221, 6.312], [1.824, 3.651, 8.003], [9.272, 3.785, 11.021], [8.505, 11.573, 10.721], [1.028, 7.602, 6.554], [10.168, 1.465, 9.375], [7.562, 6.142, 0.942], [10.225, 11.218, 3.795], [10.671, 6.181, 8.937], [10.938, 6.481, 1.041], [1.653, 1.96, 5.592], [1.138, 11.332, 9.583], [5.031, 3.65, 9.447], [6.041, 10.112, 11.289], [10.188, 5.104, 4.159], [7.47, 10.327, 2.287], [5.582, 3.468, 1.141], [2.332, 7.519, 1.251], [5.441, 8.385, 1.821], [0.643, 4.761, 10.763], [10.777, 10.584, 1.009], [7.029, 2.12, 10.871], [5.49, 0.731, 0.785], [4.051, 11.627, 6.161], [4.431, 7.193, 10.441], [11.238, 1.996, 0.396]], "Sr": [[3.003, 5.25, 9.576], [5.835, 8.577, 4.892], [11.367, 5.392, 6.478], [10.646, 9.255, 5.726], [9.951, 4.23, 1.689], [10.509, 10.385, 10.25], [6.744, 5.557, 6.712], [7.13, 4.646, 10.505], [2.311, 10.61, 4.879], [8.681, 3.231, 4.821], [6.833, 7.896, 11.286], [0.805, 1.345, 8.02], [0.867, 9.432, 1.902], [1.287, 9.262, 8.257], [0.531, 6.167, 3.047], [10.822, 3.867, 9.201], [9.346, 8.54, 1.578]], "Zr": [[5.145, 7.866, 8.517], [9.214, 1.786, 11.237], [6.597, 0.127, 10.423], [8.874, 1.655, 7.733], [8.205, 11.276, 4.039], [9.146, 6.803, 4.51], [1.283, 2.368, 3.576], [6.597, 5.463, 2.523], [2.706, 6.852, 5.805], [2.994, 8.467, 11.128], [2.748, 3.492, 6.274], [2.908, 11.478, 10.454], [3.672, 3.971, 2.027], [4.788, 10.973, 7.912], [4.834, 1.058, 4.49], [4.563, 2.484, 11.167], [11.354, 6.771, 10.843], [7.855, 10.376, 7.092], [5.626, 10.415, 1.609], [10.774, 0.64, 2.064], [3.811, 7.481, 2.538], [5.743, 2.325, 8.061], [3.097, 0.434, 1.835], [9.049, 7.48, 8.495], [6.929, 2.006, 1.942], [1.348, 3.202, 0.193], [10.846, 0.936, 5.412]]}}, "structure_relaxed_by_dft": {"cubic_cell_side_angstrom": 11.694, "positions_angstrom": {"N": [[9.213, 6.726, 6.522], [4.26, 6.573, 7.173], [1.146, 8.068, 10.403], [7.03, 6.904, 8.895], [3.086, 8.2, 4.287], [2.705, 1.472, 0.018], [1.262, 0.369, 2.752], [3.624, 2.186, 3.225], [7.111, 6.432, 4.185], [3.1, 10.318, 0.531], [3.602, 9.674, 9.173], [10.509, 2.51, 6.77], [4.53, 0.857, 9.517], [6.807, 0.354, 8.204], [7.506, 3.219, 7.624], [8.87, 0.428, 6.01], [4.476, 5.627, 2.838], [4.389, 11.106, 3.24], [9.411, 9.454, 8.018], [7.954, 9.653, 5.154], [8.814, 1.381, 1.571], [3.268, 4.042, 11.651], [6.758, 1.244, 3.871], [5.943, 9.378, 7.329], [10.929, 2.166, 3.668], [2.002, 4.968, 5.152], [10.59, 7.991, 3.61], [1.448, 3.843, 2.094]], "O": [[9.607, 7.985, 10.66], [7.691, 3.788, 2.712], [4.686, 2.697, 6.306], [0.379, 11.197, 6.327], [1.777, 3.665, 7.985], [9.26, 3.788, 11.0], [8.491, 11.553, 10.726], [1.051, 7.555, 6.548], [10.154, 1.443, 9.361], [7.568, 6.148, 0.936], [10.238, 11.188, 3.789], [10.642, 6.164, 8.913], [10.913, 6.471, 1.038], [1.625, 1.936, 5.594], [1.123, 11.301, 9.588], [5.016, 3.649, 9.428], [6.009, 10.097, 11.248], [10.185, 5.101, 4.14], [7.448, 10.29, 2.293], [5.552, 3.474, 1.144], [2.309, 7.511, 1.256], [5.439, 8.36, 1.8], [0.622, 4.762, 10.735], [10.758, 10.556, 1.008], [7.027, 2.132, 10.892], [5.48, 0.735, 0.788], [4.079, 11.601, 6.169], [4.439, 7.196, 10.428], [11.219, 1.974, 0.384]], "Sr": [[2.969, 5.257, 9.552], [5.835, 8.597, 4.858], [11.362, 5.361, 6.462], [10.628, 9.264, 5.708], [9.933, 4.237, 1.684], [10.487, 10.379, 10.238], [6.728, 5.535, 6.687], [7.121, 4.652, 10.485], [2.327, 10.603, 4.889], [8.696, 3.222, 4.816], [6.858, 7.904, 11.249], [0.794, 1.332, 8.034], [0.847, 9.422, 1.951], [1.247, 9.242, 8.237], [0.545, 6.17, 3.038], [10.79, 3.857, 9.175], [9.334, 8.508, 1.565]], "Zr": [[5.155, 7.825, 8.503], [9.204, 1.782, 11.228], [6.586, 0.147, 10.432], [8.864, 1.655, 7.711], [8.213, 11.258, 4.026], [9.153, 6.801, 4.5], [1.265, 2.373, 3.578], [6.58, 5.481, 2.515], [2.718, 6.82, 5.783], [2.99, 8.454, 11.113], [2.728, 3.474, 6.269], [2.897, 11.465, 10.447], [3.647, 3.981, 2.041], [4.79, 10.939, 7.928], [4.835, 1.061, 4.495], [4.553, 2.501, 11.153], [11.325, 6.747, 10.816], [7.853, 10.36, 7.089], [5.606, 10.401, 1.599], [10.766, 0.636, 2.056], [3.803, 7.487, 2.532], [5.732, 2.328, 8.042], [3.086, 0.428, 1.84], [9.041, 7.462, 8.47], [6.919, 2.015, 1.954], [1.349, 3.21, 0.182], [10.858, 0.938, 5.408]]}}, "run_times": ["melt and quench on the learned potential PET-MAD-S 1.6 (with VASP's single points, to correct its pressure), 6 runs (97 to 103 atoms): 8,177 to 8,749 s each on 4 vCPUs (AMD EPYC).", "r²SCAN+rVV10 relaxation in VASP, 6 runs (97 to 103 atoms): 322 to 1,553 s each on 16 vCPUs (AMD EPYC, Intel Xeon).", "r²SCAN response to a field in VASP, 4 runs (97 to 103 atoms): 2,065 to 3,685 s each on 16 vCPUs (AMD EPYC, Intel Xeon).", "r²SCAN+rVV10 force constants in VASP, 4 runs (97 to 103 atoms): 1,009 to 1,291 s each on 16 vCPUs (AMD EPYC).", "r²SCAN+rVV10 elastic constants in VASP, 6 runs (97 to 103 atoms): 1,151 to 2,436 s each on 16 vCPUs (AMD EPYC).", "HSE06 levels in VASP, 4 runs (97 to 103 atoms): 272 to 480 s each on 16 vCPUs (AMD EPYC, Intel Xeon).", "r²SCAN optical spectrum in VASP, 4 runs (97 to 103 atoms): 1,164 to 2,558 s each on 16 vCPUs (AMD EPYC)."]}